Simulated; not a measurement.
{"formula": "MnTaTe5", "space_group": "Cmcm", "property": "electric field gradients and quadrupole couplings", "method": {"name": "r²SCAN+rVV10", "program": "dft", "known_error": "In our tests on 74 crystals, none a known magnet or with a U, 83 quadrupole couplings lay typically 10% from the measured ones, but small ones can be far off, and in four salts with nearly degenerate d orbitals Fe's Mössbauer splittings were mostly 1.6 to 3 times too large."}, "notes": ["The gradients are for atoms at rest. Vzz is the tensor's principal value of largest size. A coupling is the size of eQVzz/h, for the isotope's tabulated quadrupole moment Q (Stone, IAEA, INDC(NDS)-0833, 2021). A site's number counts its element's sites in the structure's order.", "Spin–orbit coupling is left out, which can move the gradients at and beside Ta and Te. In our tests it moved some heavy elements' by next to nothing, and Bi's in Bi₂Se₃ by over half.", "The gradients are those of the magnetic state, whose order, uneven filling of the orbitals or slight distortion can give a site a gradient or an asymmetry that the structure's symmetry forbids. Where it makes a site's atoms differ, the largest is given. An NQR line leaves out the hyperfine field of that order, which would split it.", "The remaining notes are on the crystal's structure and ground state.", "A non-collinear magnetic order, of which none was calculated, may be lower.", "r²SCAN+rVV10 can give a metal moments that are too large, or that the real one lacks, and can choose the wrong order."], "caution": "Some of these results are doubtful; see the notes after them.", "values": {"sites": {"Mn": {"Vzz_1e21_V_per_m2": -1.48, "asymmetry": 0.62, "Vzz_axis": "at 55° to its shortest bond (to Te)", "isotope": "55Mn", "quadrupole_coupling_size_MHz": 11.8, "highest_NQR_line_MHz": 3.32}, "Ta": {"Vzz_1e21_V_per_m2": 2.89, "asymmetry": 0.37, "isotope": "181Ta", "quadrupole_coupling_size_MHz": 222, "highest_NQR_line_MHz": 46.9}, "Te1": {"Vzz_1e21_V_per_m2": -20.2, "asymmetry": 0.57}, "Te2": {"Vzz_1e21_V_per_m2": -7.89, "asymmetry": 0.91}, "Te3": {"Vzz_1e21_V_per_m2": -20.7, "asymmetry": 0.52}}}, "structure": {"cell": {"a": 3.706, "b": 13.673, "c": 15.487}, "sites": [["Mn", "4a", 0, 0, 0], ["Ta", "4c", 0, 0.4881, 0.25], ["Te", "4c", 0, 0.8325, 0.25], ["Te", "8f", 0, 0.1, 0.148], ["Te", "8f", 0, 0.3863, 0.0786]], "relaxed_in": "r²SCAN+rVV10", "starting_structure": "a guess, made by putting other elements into another crystal's structure, and relaxing or resizing it with learned potentials"}, "ground_state": {"method": "r²SCAN+rVV10", "program": "dft", "energy_above_hull_meV_per_atom": 22, "magnetic_order": "antiferromagnetic"}, "notes_on_the_results": {"notes": ["At Mn, a coarser mesh of k-points changes the gradient by 19%.", "By Löwdin's projections, Mn's d orbitals hold 5.55 electrons, and dxy + dx²−y² − (dxz + dyz)/2 − dz² is −0.01, with z along the axis of Vzz. These counts move charge from anions to cations, so they compare only between sites with like neighbours, and to about 0.03 electron. A positive imbalance makes Vzz more positive, but uneven p orbitals, which aren't counted, often outweigh it.", "At Ta, Te1, Te2 and Te3, a coarser mesh of k-points may change the gradient by up to a quarter, or by 0.04 × 10²¹ V/m² where it is small.", "Where the asymmetry is near 1, Vzz's sign and axis say little."]}, "run_times": {"this_property": ["r²SCAN+rVV10 single point with electric field gradients, 2 runs (28 atoms, spin-polarised): 76 s (99 k-points) and 1.9 min (132 k-points) on 16 vCPUs.", "r²SCAN+rVV10 single point (28 atoms, 126 k-points, spin-polarised): 2.6 min on 16 vCPUs (AMD EPYC).", "Together these used 93 vCPU-minutes."]}}